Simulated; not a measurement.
{"formula": "NaAu3Ge", "space_group": "Pa-3", "property": "optical response and colour of a metal", "method": {"name": "r²SCAN", "program": "dft", "known_error": "In our tests on 21 metals, its reflectance near 633 nm missed the measured one by 4 percentage points in the median, but by 19 to 28 in copper, TiN and AuAl₂, and in an earlier test by 38 in VN."}, "notes": ["The spectrum is that of independent particles, without local fields or spin–orbit coupling. The free electrons' damping isn't calculated, but taken as 0.1 eV. The transitions between bands are smeared by 0.1 eV, and their lifetimes, which would smooth peaks and dips, are left out.", "A reflectance is a flat surface's at normal incidence, and the colour is that of its mirror reflection in daylight. They and ε are means over polarisations. The film is free-standing and has that mean ε, and the sunlight is AM1.5G. The sphere is far smaller than the wavelength, and a value for a range is a mean over photon energy.", "r²SCAN puts the filled d bands of Au too high, so any transitions from them begin too low, in a true metal by some tenths of an eV."], "caution": "Some of these results are doubtful; see the notes after them.", "values": {"unscreened_plasma_energy_of_free_electrons_eV": null, "lowest_plasmon_eV": null, "interband_onset_eV": null, "reflectance_percent": {"450 nm": 61, "550 nm": 60, "633 nm": 60, "650 nm": 60}, "permittivity_at_633_nm": {"ε1": -4.3, "ε2": 23}, "interband_ε2": {"0.5 eV": 74, "0.75 eV": 70, "1 eV": 51, "1.25 eV": 46, "1.5 eV": 35, "2 eV": 23, "3 eV": 9.9, "5 eV": 5.3}, "plasmonic_quality_−ε1/ε2_at_633_nm": 0.19, "colour_CIELAB": {"L*": 82, "a*": 0, "b*": 0, "C*": 0}, "sunlight_absorbed_by_an_opaque_piece_percent": 37, "daylight_through_a_10_nm_film_percent": 20, "absorption_of_a_small_sphere_in_water_um2_per_um3": {"400 to 700 nm": 16, "700 to 1350 nm": 3.8}, "mean_interband_ε2_from_800_to_2500_nm": 54}, "structure": {"cell": {"a": 9.09}, "sites": [["Na", "8c", 0.0988, 0.0988, 0.0988], ["Au", "24d", 0.092, 0.7319, 0.1358], ["Ge", "8c", 0.3847, 0.3847, 0.3847]], "relaxed_in": "r²SCAN", "starting_structure": "a measured one from the Crystallography Open Database"}, "ground_state": {"method": "r²SCAN", "program": "dft", "energy_above_hull_meV_per_atom": 0, "magnetic_order": "none"}, "notes_on_the_results": {"notes": ["In this method it is a semimetal, whose few free carriers depend on how the Fermi level is smeared. Their plasma energy comes out about 1.2 eV, which is too rough to count as a value, and the plasmon gets none either.", "The mean ε₂ of the transitions between bands is already over 1 at 0.3 eV, the lowest energy that is looked at, so no onset is given.", "The absorption of a small sphere of it in water has no strong, clear peak between 0.5 and 5 eV, but rises to 89 μm² per μm³ by 5 eV. The sphere's plasmon needs ε₁ near −3.5 and a small ε₂.", "The remaining notes are on the crystal's structure and ground state.", "The ground state's bands, in r²SCAN, touch or overlap only slightly, and that functional can close a real gap."]}, "run_times": {"this_property": ["r²SCAN single point with independent-particle optics (40 atoms, 5×5×5 k-mesh, 537 bands, k·p interpolation between the k-points): 2.4 min on 16 vCPUs (Intel Xeon)."]}}